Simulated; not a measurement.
{"subject": "a clean grain boundary", "material": "Au (fcc)", "boundary": "Σ83 (119)[1-10] symmetric tilt boundary", "method": "Plane-wave PAW DFT in our DFT code, at 0 K, without vibrations or spin–orbit coupling. The cell is a periodic bicrystal of 62 atoms, with two equivalent boundaries about 14 Å apart. r²SCAN relaxed its atoms (to 0.01 eV/Å, from a shaken start in place of the program's test for saddles) and its third vector, with the other two held at r²SCAN's bulk lattice. The boundary's energy is the bicrystal's excess over the perfect crystal, on the same k-points in the plane. The work of separation is the energy to part one boundary into two faces in the same repeat, so it has no plastic work and no larger reconstruction. The faces are as the cut leaves them, and may keep part of the boundary. r²SCAN relaxed the faces on a coarser mesh, and their energy is on the bicrystal's. The values in PBEsol and RPBE are single points on r²SCAN's structures, scaled evenly to each method's own bulk volume. The bicrystal's mesh has 112 k-points, a Gaussian smearing of 0.15 eV is extrapolated to none, and the smooth cutoff's middle is 450 eV in r²SCAN, 450 eV in PBEsol and 450 eV in RPBE. The search for lower electronic states was on for these energies.", "search": "Potentials only proposed the structures. 2,656 trials, many with annealing, varied the grains' slide and the boundary's number of atoms, in repeats of up to 2 coincidence cells. Most ran on the learned potential NEP89, and the learned potential PET-MAD ranked the best. The first two searches, which were independent, ended on the same energy. r²SCAN relaxed 4 candidates, and this is the lowest that ended soundly, or the simplest within 0.003 J/m² plus 0.7% of it. The cut is the weakest that the potential found among 38 flat and wavy ones, with the two weakest compared in r²SCAN.", "lab_check": "This sort missed its lab check, of clean boundaries in metals. The median of three of our higher-energy boundaries stood for a polycrystal. The energies were measured hot, and ours are at 0 K. Works of separation are unchecked.", "our_tests": "These are of samples from all our crystals. Of 62 boundaries searched again, about three times as long and from other seeds, 4 fell by 3 to 5% in energy and no other by over 1%. In 30, grains 1.7 times as thick changed the energy by 1.3% on average (at most 6.5%), and the excess volume by 0.03 Å (10% of its mean). Relaxing 13 again, with no symmetry and the program's own tolerances and test for saddles, left 12 within 0.5%, while one grain of the other transformed. On six, VASP's r²SCAN was within 3% of our DFT code's in the work of separation, and in the energy within 4%, or 0.003 J/m² for a twin of 0.02.", "doubts": ["Some of these results are doubtful; see the notes after them."], "geometry": {"relation": "The upper grain is the lower one turned by 180° about the boundary's normal.", "disorientation_deg": 17.9, "lower_grain's_directions": {"x": "[1-10]", "y": "[99-2]"}, "r²SCAN_lattice_constants_A": [4.124, 4.124, 4.124], "in_series": ["symmetric tilt about [1-10], at 17.9° (the tilt angle, which is 0° on (001))"]}, "boundary_energy_J_m2": {"r²SCAN": 0.289, "PBEsol": 0.396, "RPBE": 0.248}, "work_of_separation_J_m2": {"r²SCAN": 1.75, "PBEsol": 2.05, "RPBE": 1.0}, "agreement": "The methods agree on the sign of the boundary's energy, and span 51% of r²SCAN's value. The methods agree on the sign of the work of separation, and span 60% of r²SCAN's value.", "r²SCAN_plain_faces": {"about": "r²SCAN relaxed the perfect crystal's slab, 14 Å thick or more and in its smallest repeat, at the flat cut on this plane that the potential found weakest. Where the grains' planes differ, it's the mean of their two slabs. The work to those faces is the work of that cleaving less the boundary's energy.", "work_of_cleaving_the_perfect_crystal_J_m2": 2.11, "work_of_separation_to_those_faces_J_m2": 1.82}, "r²SCAN_form": {"about": "A bond joins atoms within 3.52 Å. An atom is disturbed if its nearest shells, of twelve or more atoms, lie, as a root mean square, over a tenth of the shortest bond from their places in either grain. A hole's radius is the distance from its middle to the nearest nucleus. Counts are for one boundary.", "excess_volume_A3_per_A2": 0.24, "repeat_in_coincidence_cells": 1, "repeat's_area_A2": 38.7, "the_boundary's_plane_is": "a mirror", "disturbed_atoms_per_nm2": 51.6, "net_bonds_missing_per_nm2": 7.7, "bonds_cut_in_separation_per_nm2": 46.5, "shortest_distances_A": {"bicrystal": {"Au–Au": 2.78}, "bulk": {"Au–Au": 2.92}}, "roomiest_hole's_radius_A": {"bicrystal": 2.2, "bulk": 2.06}}, "r²SCAN_sites": {"about": "The 12 most disturbed of the boundary's unlike sites, and then the bulk's.", "columns": ["element", "height_over_the_boundary_A", "in_each_repeat", "bonds", "shortest_bond_A", "mean_bond_A", "voronoi_volume_A3", "bader_charge_e"], "rows": [["Au", 0.0, 1, 12, 2.84, 3.07, 20.0, 0.01], ["Au", 2.3, 2, 11, 2.87, 2.9, 18.1, 0.0], ["Au", 0.0, 1, 12, 2.86, 2.93, 17.8, 0.0], ["Au", 1.45, 2, 10, 2.78, 2.86, 17.9, -0.02], ["Au", 0.0, 1, 12, 2.83, 2.93, 17.3, -0.01], ["Au", 2.29, 2, 12, 2.86, 2.92, 17.6, 0.0], ["Au", 0.0, 1, 12, 2.9, 2.95, 18.0, 0.0], ["Au", 5.0, 2, 11, 2.78, 2.87, 17.5, -0.01], ["Au", 2.99, 2, 13, 2.78, 3.0, 17.8, 0.0], ["Au", 4.6, 2, 11, 2.78, 2.89, 17.8, -0.01], ["Au", 1.74, 2, 12, 2.83, 2.95, 17.7, 0.0], ["Au", 3.33, 2, 13, 2.9, 3.0, 18.1, 0.01], ["Au", "bulk", null, 12, 2.92, 2.92, 17.5, 0.0]]}, "r²SCAN_other_forms": [{"repeat_in_coincidence_cells": 1, "boundary_energy_J_m2": 0.305, "excess_volume_A3_per_A2": 0.21}, {"repeat_in_coincidence_cells": 1, "boundary_energy_J_m2": 0.339, "excess_volume_A3_per_A2": 0.24}], "r²SCAN_structure": {"about": "The relaxed bicrystal, in Cartesian Å. One boundary lies at z = 14.27, and the other at about 0.", "cell": [[2.916, 0.0, 0.0], [1.458, 13.285, 0.0], [0.0, 0.0, 28.538]], "atoms": ["Au 0.71 6.17 0.00", "Au 2.18 3.54 0.00", "Au 0.73 0.83 0.00", "Au 2.19 10.57 0.00", "Au 3.65 8.62 1.45", "Au 3.65 12.26 1.74", "Au 2.19 1.84 2.29", "Au 0.73 4.45 2.30", "Au 2.19 6.83 2.99", "Au 2.19 10.27 3.33", "Au 2.19 13.20 4.03", "Au 0.73 2.73 4.60", "Au 0.73 5.48 5.00", "Au 3.65 8.39 5.05", "Au 3.65 11.28 5.63", "Au 2.19 0.93 6.34", "Au 2.19 3.81 6.91", "Au 2.19 6.64 7.13", "Au 2.19 9.48 7.36", "Au 2.19 12.36 7.93", "Au 0.73 2.00 8.63", "Au 0.73 4.90 9.22", "Au 3.65 7.81 9.27", "Au 3.65 10.56 9.67", "Au 2.19 0.08 10.24", "Au 2.19 3.01 10.93", "Au 2.19 6.45 11.28", "Au 3.65 8.84 11.97", "Au 2.19 11.44 11.97", "Au 0.73 1.03 12.52", "Au 0.73 4.67 12.82", "Au 3.66 7.11 14.27", "Au 2.19 9.74 14.27", "Au 3.65 12.46 14.27", "Au 2.19 2.71 14.27", "Au 0.73 4.67 15.72", "Au 0.73 1.03 16.01", "Au 2.19 11.44 16.56", "Au 3.65 8.84 16.57", "Au 2.19 6.45 17.26", "Au 2.19 3.01 17.60", "Au 2.19 0.08 18.30", "Au 3.65 10.56 18.87", "Au 3.65 7.81 19.27", "Au 0.73 4.90 19.32", "Au 0.73 2.00 19.90", "Au 2.19 12.36 20.61", "Au 2.19 9.48 21.18", "Au 2.19 6.64 21.40", "Au 2.19 3.81 21.63", "Au 2.19 0.93 22.20", "Au 3.65 11.28 22.90", "Au 3.65 8.39 23.49", "Au 0.73 5.48 23.54", "Au 0.73 2.73 23.94", "Au 2.19 13.20 24.51", "Au 2.19 10.27 25.20", "Au 2.19 6.83 25.55", "Au 0.73 4.45 26.24", "Au 2.19 1.84 26.24", "Au 3.65 12.26 26.79", "Au 3.65 8.62 27.09"]}, "notes_on_the_results": {"doubts": ["Few or none of the search's random starts led straight to this form, so a lower one may well exist.", "With all its atoms free, the cleaved cell's thin grains or its second boundary changed, and r²SCAN's work of separation was 1.72 J/m². So the half of it around that boundary was held, which can leave the work a few per cent high.", "On the final mesh the cleaved cell has a force of 0.3 eV/Å left, counting its held atoms.", "The grains are distorted even in their middles (an atom's neighbours lie up to 0.20 Å from their places), so the two boundaries interact. ", "Its other forms may differ from it only in their grains' thickness."]}, "run_times": ["search for the boundary's low forms, on the learned potential NEP89 (in LAMMPS) and the learned potential PET-MAD, 2 runs: 339 to 648 s each on 16 vCPUs (AMD EPYC).", "r²SCAN relaxation of the bulk, in our DFT code (1 atoms): 11 s on 16 vCPUs (AMD EPYC).", "r²SCAN relaxation of one form of the boundary, with single points of it and of the perfect crystal, in our DFT code, 4 runs (60 to 62 atoms): 304 to 514 s each on 16 vCPUs (AMD EPYC 9755, AMD EPYC 9R45, Intel Xeon 6975P-C).", "r²SCAN single points of the bicrystal and the perfect crystal, in our DFT code (32 atoms): 1,588 s on 16 vCPUs (Intel Xeon).", "search for the weakest cut, on the learned potential PET-MAD, 2 runs (62 atoms): 84 to 112 s each on 16 vCPUs (AMD EPYC).", "r²SCAN relaxation and single point of the cleaved cell, in our DFT code (62 atoms): 2,336 s on 16 vCPUs (Intel Xeon).", "r²SCAN relaxation and single point of the cleaved cell, in our DFT code, in which at least one calculation stopped for want of memory (62 atoms): 1,608 s on 16 vCPUs (Intel Xeon).", "r²SCAN relaxation and single point of the cleaved cell, in our DFT code (62 atoms): 1,561 s on 32 vCPUs (Intel Xeon).", "r²SCAN relaxation and single point of the cleaved cell, in our DFT code, 3 runs (31 to 62 atoms): 25 to 62 s each on one H100.", "PBEsol relaxation of the bulk, in our DFT code (1 atoms): 11 s on 16 vCPUs (AMD EPYC).", "PBEsol single points of the bicrystal and the perfect crystal, in our DFT code (62 atoms): 31 s on one H100.", "PBEsol single point of the cleaved cell, in our DFT code (62 atoms): 32 s on one H100.", "RPBE relaxation of the bulk, in our DFT code (1 atoms): 11 s on 16 vCPUs (AMD EPYC).", "RPBE single points of the bicrystal and the perfect crystal, in our DFT code (62 atoms): 36 s on one H100.", "RPBE single point of the cleaved cell, in our DFT code (62 atoms): 27 s on one H100.", "r²SCAN single points of the bicrystal and the perfect crystal, in our DFT code, 2 runs (31 to 60 atoms): 55 to 64 s each on one H100.", "search for the perfect crystal's weakest flat cut, on the learned potential PET-MAD (31 atoms): 21 s on 8 vCPUs (Intel Xeon)."]}